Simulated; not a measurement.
{"material": "amorphous C₅₈H₄₂ at 2.240 g/cm³", "family": "covalent amorphous films", "design": {"base": "C", "second": "H", "second_percent": 42, "third": null, "third_percent": 0, "fourth": null, "fourth_percent": 0, "packing": 91}, "nominal_atomic_percent": {"C": 58.0, "H": 42.0}, "method": "One cell of this glass, which learned potentials quenched from the melt and DFT then relaxed. One cell's values scatter about the glass's. Springs hindered gas molecules from forming while it was hot, and where there is Si they also hinder any O from bonding to C or H. The density is an input. So fast a quench leaves far more dangling bonds than a real film has, and the composition may really crystallise or unmix. VASP then calculated the cells in r²SCAN+rVV10 at one k-point, without spin. A cell counts as relaxed if no force is over 0.15 eV/Å. A learned potential proposes how the ions follow a strain or a field, and directions in which it slides are pinned. That can leave one cell's modulus a fifth too high. The moduli are Voigt's averages, an upper bound. Neighbours are counted within 0.4 Å of the sum of their covalent radii but not across four-membered rings, and their means are over the atoms other than hydrogen. The mean bond length averages each kind of bond's median, and leaves out bonds to hydrogen. The formation energy is from the elements' crystals and molecules, whose runs had their own cutoff and k-meshes, with no correction. The electrons' responses are plain r²SCAN's. The spectrum is of independent electrons on a finer mesh, with the empty bands raised by HSE06's shift. The index is at 633 nm, from ε∞ in a finite field, with that spectrum's dispersion. A defect's absorption can pull a cell's index below √ε∞.", "check_against_measurements": {"summary": "Against measurements on deposited films, at their measured densities, this method's mean error, and its root-mean-square error in a change, were: Young's modulus 15% high and 31% (9 cases, and 4 with no value); index 31% high and 76% (10 cases, and 7 with no value); dielectric constant κ 4% low and 23% (13 cases, and 1 with no value). Over amorphous materials of all sorts, they were 1% high and 2% for 50 bond lengths, and 1% high and 13% for 53 coordination numbers. The index did no better than predicting no change. No formation energy or thermal conductivity was compared.", "properties": {"Young's modulus": {"bar": "missed, with an error in a change of 31%, against a bar of 22% and 143% for predicting no change", "least_change_taken_as_resolved": "37%"}, "dielectric constant κ": {"bar": "missed, with an error in a change of 23%, against a bar of 15% and 40% for predicting no change", "least_change_taken_as_resolved": "27%"}, "mean bond length": {"bar": "missed, with an error in a change of 2.7% among films, against a bar of 2% and 22% for predicting no change", "least_change_taken_as_resolved": "4%"}, "mean coordination number": {"bar": "missed, with an error in a change of 13% (15% among films), against a bar of 10% and 69% for predicting no change", "least_change_taken_as_resolved": "17%"}}, "failed": {"refractive index": "an error in a change of 76%, against a bar of 3.5% and 18% for predicting no change"}}, "atoms_in_the_cell": {"C": 83, "H": 60}, "density_g_per_cm3": 2.24, "youngs_modulus_gpa": 251.821, "mean_coordination": 3.59, "mean_bond_length_angstrom": 1.477, "formation_energy_ev_per_atom": 0.218, "pressure_gpa": 23.688, "bulk_modulus_gpa": 197.193, "shear_modulus_gpa": 97.82, "hse06_gap_between_levels_at_gamma_ev": 0.32, "failures": ["It gave no response to a field. Its gap in r²SCAN is under 0.25 eV, which is too narrow for a finite field."], "structure_from_the_learned_potential": {"cubic_cell_side_angstrom": 9.22, "positions_angstrom": {"C": [[3.041, 7.101, 3.42], [7.533, 4.999, 2.297], [4.327, 1.893, 8.769], [4.63, 1.522, 5.008], [0.208, 2.589, 5.715], [1.322, 1.814, 5.834], [1.824, 1.218, 4.683], [6.916, 5.779, 4.639], [2.226, 8.423, 5.96], [4.098, 4.308, 2.356], [7.604, 3.679, 6.825], [7.953, 5.382, 0.926], [3.802, 6.814, 2.242], [0.187, 7.223, 7.145], [9.046, 3.618, 9.175], [7.143, 8.483, 6.685], [5.619, 5.998, 5.32], [8.06, 6.504, 5.263], [1.806, 5.002, 3.32], [8.102, 0.42, 6.563], [2.455, 2.222, 1.179], [3.288, 6.637, 7.014], [7.483, 9.059, 0.939], [5.168, 5.021, 6.416], [3.036, 4.352, 7.619], [1.137, 6.537, 4.934], [6.69, 3.236, 5.795], [2.345, 1.468, 2.457], [3.851, 2.438, 0.707], [2.991, 7.124, 8.362], [6.921, 6.086, 3.155], [5.66, 2.282, 8.372], [3.584, 7.734, 6.13], [3.044, 8.845, 1.25], [2.173, 9.112, 4.693], [0.349, 3.59, 1.344], [2.131, 0.009, 7.12], [2.679, 0.137, 2.477], [8.037, 6.788, 0.506], [5.31, 3.628, 5.897], [8.974, 4.846, 1.917], [7.11, 7.664, 1.253], [0.326, 2.927, 8.096], [6.294, 0.681, 0.801], [1.881, 3.604, 1.34], [7.997, 4.482, 9.01], [2.336, 0.071, 0.188], [2.641, 8.468, 3.552], [3.136, 3.737, 4.894], [7.946, 7.173, 6.607], [0.783, 5.69, 2.491], [4.597, 3.404, 1.335], [0.562, 8.013, 8.371], [8.62, 2.524, 4.478], [2.632, 4.14, 2.531], [1.299, 1.956, 8.208], [4.273, 7.5, 9.054], [1.642, 1.352, 0.257], [6.319, 2.328, 3.531], [7.209, 4.502, 7.854], [5.918, 5.224, 7.734], [2.207, 3.471, 3.786], [8.445, 0.247, 2.017], [6.151, 8.88, 5.647], [3.083, 5.024, 5.281], [5.109, 1.387, 3.645], [1.938, 2.067, 3.596], [0.033, 5.593, 5.167], [8.884, 3.123, 6.863], [3.666, 5.285, 6.625], [4.441, 5.646, 1.9], [1.259, 7.298, 6.13], [1.703, 1.294, 7.077], [0.267, 7.199, 0.35], [8.159, 8.58, 3.2], [2.395, 5.959, 4.311], [2.075, 8.391, 8.317], [6.709, 1.955, 0.173], [4.264, 2.896, 5.373], [3.88, 7.772, 1.202], [7.168, 2.591, 4.701], [5.229, 0.652, 5.91], [7.089, 7.552, 2.747]], "H": [[5.993, 1.839, 7.46], [7.947, 9.102, 9.187], [7.632, 6.828, 8.728], [0.686, 1.236, 0.767], [6.117, 7.451, 0.898], [3.469, 4.501, 8.602], [3.142, 3.315, 7.353], [6.99, 4.076, 2.357], [0.256, 0.078, 1.753], [4.837, 6.006, 4.569], [0.268, 6.182, 7.5], [7.648, 1.805, 8.875], [7.83, 9.158, 4.054], [5.542, 3.694, 0.927], [8.879, 3.29, 3.745], [5.624, 6.982, 5.773], [6.053, 6.289, 7.85], [0.0, 2.699, 1.865], [9.117, 8.165, 3.477], [3.998, 7.503, 5.168], [2.169, 4.204, 0.487], [9.106, 4.884, 4.376], [5.874, 3.283, 3.295], [6.909, 2.73, 0.897], [5.595, 3.33, 8.17], [4.641, 8.402, 8.568], [0.799, 6.267, 0.187], [2.512, 6.358, 8.964], [8.848, 0.184, 5.808], [4.993, 6.727, 8.939], [7.141, 4.729, 4.672], [0.692, 7.667, 1.226], [0.077, 8.966, 8.422], [6.656, 8.537, 7.666], [5.713, 0.785, 1.7], [7.496, 6.45, 7.245], [8.278, 7.318, 4.607], [8.362, 1.3, 2.244], [6.321, 8.563, 4.642], [5.363, 0.357, 3.422], [1.443, 6.085, 1.73], [4.981, 0.78, 6.938], [0.822, 7.273, 4.207], [5.628, 0.178, 0.114], [8.615, 0.704, 7.466], [8.869, 1.594, 3.981], [0.327, 6.546, 2.942], [5.853, 5.943, 2.857], [3.695, 1.332, 8.11], [7.561, 1.28, 6.24], [4.522, 4.143, 3.356], [4.404, 1.721, 2.903], [1.971, 4.57, 7.665], [5.269, 4.941, 8.561], [6.923, 2.052, 2.683], [2.067, 6.533, 6.707], [4.243, 8.411, 6.621], [5.101, 5.679, 1.055], [6.125, 7.989, 3.035], [0.225, 5.019, 6.064]]}}, "structure_relaxed_by_dft": {"cubic_cell_side_angstrom": 9.22, "positions_angstrom": {"C": [[2.958, 7.091, 3.343], [7.422, 5.018, 2.235], [4.064, 1.611, 8.769], [4.537, 1.52, 4.944], [0.137, 2.566, 5.684], [1.253, 1.791, 5.776], [1.746, 1.19, 4.618], [6.955, 5.759, 4.664], [2.281, 8.425, 5.891], [4.025, 4.326, 2.285], [7.532, 3.601, 6.844], [8.016, 5.401, 0.915], [3.767, 6.821, 2.189], [0.234, 7.32, 7.225], [9.003, 3.568, 9.172], [7.079, 8.495, 6.712], [5.634, 5.926, 5.322], [8.077, 6.495, 5.352], [1.721, 4.953, 3.357], [8.044, 0.423, 6.658], [2.392, 2.282, 1.168], [3.518, 6.714, 6.957], [7.576, 9.058, 0.943], [5.149, 4.959, 6.424], [2.934, 4.474, 7.607], [1.14, 6.528, 4.989], [6.619, 3.156, 5.819], [2.256, 1.48, 2.405], [3.781, 2.475, 0.699], [3.211, 7.232, 8.285], [6.905, 6.108, 3.167], [5.533, 1.947, 8.413], [3.667, 7.726, 5.985], [3.23, 8.958, 1.219], [2.083, 9.072, 4.615], [0.287, 3.537, 1.349], [2.269, 0.061, 7.011], [2.585, 0.13, 2.37], [8.268, 6.811, 0.541], [5.245, 3.56, 5.924], [8.875, 4.756, 1.952], [7.268, 7.65, 1.244], [0.277, 2.87, 8.081], [6.343, 0.626, 0.938], [1.804, 3.636, 1.32], [7.993, 4.476, 9.001], [2.932, 0.407, 9.181], [2.511, 8.436, 3.447], [3.108, 3.753, 4.866], [7.943, 7.21, 6.683], [0.6, 5.608, 2.649], [4.522, 3.429, 1.229], [0.794, 8.114, 8.456], [8.543, 2.527, 4.452], [2.566, 4.158, 2.494], [1.297, 1.944, 8.149], [4.457, 7.538, 9.069], [1.79, 1.374, 0.167], [6.257, 2.327, 3.515], [7.158, 4.432, 7.872], [5.864, 5.135, 7.755], [2.156, 3.486, 3.755], [8.503, 0.282, 2.038], [6.145, 8.928, 5.609], [3.087, 5.048, 5.237], [5.037, 1.393, 3.584], [1.861, 2.063, 3.553], [0.059, 5.581, 5.328], [8.823, 3.061, 6.854], [3.665, 5.316, 6.594], [4.338, 5.65, 1.798], [1.344, 7.271, 6.21], [1.709, 1.314, 6.995], [0.525, 7.263, 0.444], [8.272, 8.546, 3.191], [2.348, 5.954, 4.295], [2.361, 8.532, 8.251], [6.598, 1.898, 0.233], [4.186, 2.887, 5.362], [3.961, 7.842, 1.199], [7.095, 2.562, 4.696], [5.164, 0.668, 5.834], [7.165, 7.567, 2.74]], "H": [[5.957, 1.357, 7.628], [8.001, 9.146, 9.172], [7.918, 6.895, 8.747], [0.953, 0.87, 0.631], [6.313, 7.358, 0.836], [3.403, 4.522, 8.584], [2.886, 3.449, 7.278], [6.761, 4.171, 2.186], [0.332, 0.221, 1.799], [4.873, 5.898, 4.544], [0.286, 6.296, 7.614], [7.547, 1.833, 8.924], [8.035, 9.082, 4.106], [5.464, 3.72, 0.817], [8.775, 3.335, 3.747], [5.604, 6.923, 5.756], [6.009, 6.204, 7.866], [0.006, 2.608, 1.844], [0.009, 8.071, 3.35], [4.001, 7.452, 5.004], [2.06, 4.255, 0.465], [9.141, 4.796, 4.609], [5.809, 3.297, 3.315], [6.721, 2.739, 0.894], [5.404, 2.929, 7.977], [4.937, 8.381, 8.577], [1.1, 6.343, 0.297], [2.69, 6.469, 8.864], [8.737, 0.236, 5.843], [5.125, 6.714, 9.035], [7.199, 4.712, 4.674], [0.911, 7.751, 1.333], [0.298, 9.058, 8.56], [6.54, 8.519, 7.667], [5.926, 0.737, 1.914], [7.499, 6.491, 7.344], [8.314, 7.307, 4.694], [8.315, 1.316, 2.286], [6.392, 8.645, 4.604], [5.254, 0.346, 3.38], [1.171, 6.219, 1.98], [4.812, 0.784, 6.838], [0.761, 7.262, 4.299], [5.603, 0.084, 0.388], [8.612, 0.569, 7.56], [8.804, 1.626, 3.911], [0.023, 6.28, 3.247], [5.845, 6.038, 2.923], [3.553, 2.036, 7.91], [7.511, 1.325, 6.454], [4.501, 4.124, 3.255], [4.355, 1.737, 2.823], [1.902, 4.82, 7.698], [5.202, 4.829, 8.563], [6.882, 2.096, 2.666], [2.02, 6.595, 6.783], [4.356, 8.423, 6.414], [5.083, 5.68, 1.028], [6.213, 8.068, 2.967], [0.255, 5.086, 6.272]]}}, "run_times": ["melt and quenches on learned NEPs in LAMMPS, and an anneal on PET-MAD-S 1.6, 6 runs (142 to 143 atoms): 9,746 to 14,778 s each on 4 vCPUs (AMD EPYC).", "r²SCAN+rVV10 relaxation in VASP, 6 runs (142 to 143 atoms): 367 to 1,690 s each on 16 vCPUs (AMD EPYC).", "r²SCAN response to a field in VASP, with no result, 2 runs: 57 to 92 s each on 16 vCPUs (AMD EPYC).", "r²SCAN+rVV10 elastic constants in VASP, 6 runs (142 to 143 atoms): 639 to 1,437 s each on 16 vCPUs (AMD EPYC).", "HSE06 levels in VASP, 4 runs (143 atoms): 78 to 194 s each on 16 vCPUs (AMD EPYC, Intel Xeon).", "r²SCAN optical spectrum in VASP, 4 runs (143 atoms): 308 to 580 s each on 16 vCPUs (AMD EPYC).", "r²SCAN response to a field in VASP, 2 runs (143 atoms): 927 to 1,244 s each on 16 vCPUs (AMD EPYC).", "r²SCAN+rVV10 force constants in VASP, 2 runs (143 atoms): 643 to 673 s each on 16 vCPUs (AMD EPYC)."]}